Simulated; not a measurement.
{"series": "XPS lines: interstitial H in a stack of SiO₂ on strained Si₀.₇₅Ge₀.₂₅(001), by its depth at interface 2, strained Si₀.₇₅Ge₀.₂₅(001) under SiO₂", "what_changes": "its depth. The atom with the hole differs too, as each member says", "about": "These values are gathered from the members' own records, and the series may have further members that aren't given here. A pair of members is compared in the methods that have both. The methods disagree on it if two put it in opposite orders, each by more than any stated margin, and it's otherwise too close to tell if one is within that margin. Signs are counted likewise. A percentage is null where the mean size is within the margin. Agreement between methods doesn't show that they're right.", "quantities": [{"quantity": "the change that the defect makes in an atom's O 1s binding energy, in eV, with the defect in charge +1", "methods_and_checks": ["XPS binding energies by ΔSCF in VASP 6.6.1, with plane waves to 420 eV and PAW potentials, in the screened hybrid HSE06, the meta-GGA r²SCAN and the GGA PBEsol, each self-consistent. A binding energy is the total energy with one core electron taken from one atom, less the ground state's, with the atoms held. The valence electrons relax about the hole. The hole is spherical and has no spin, and the other core electrons are frozen, so there are no multiplets, spin–orbit splittings, satellites or widths. The structures were relaxed beforehand in our DFT code's HSE06. The runs have the one k-point (¼, ¼, ¼). The electron leaves the cell, and the hole's periodic images are removed by this study's own solution of Komsa and Pasquarello's model, with the layers' calculated optical permittivities. That leaves a lone hole at its nearest interface, with the thick layer on each side going on for ever, and with any layer of under 8.5 Å between them as it is. No layer has free carriers. The defect has the lowest form that a search found near its site, from starts that were built by rule or proposed by learned potentials. It's named as it was built, and its bonds show what it became. Only a few of the added and near atoms have a hole. Most near ones were picked for a bond to an added atom or for the largest change of their potential in our DFT code, so they aren't typical. Each charge has the spin that a search for lower electronic states found in our DFT code, and keeps it with the hole. Of the charges that stayed at the defect, those given are up to three that HSE06 has lowest as the Fermi level crosses the gap of Si₀.₇₅Ge₀.₂₅, with the one at its top, and the neutral one of a bare O vacancy. None under −4 was tried, and those over +4 only for some impurities and added protons. The defect's own images are removed by that model too, with static permittivities, and its cell is lined up with the clean stack at the far atoms. Each binding energy is calculated as a difference from the same line in a gas, and put on an absolute scale by the measured O 1s at 539.9 eV in H₂O (as given in Huang, J. Chem. Theory Comput., 20, 7990, 2024). A shift uses no measured value. The valence edge of Si₀.₇₅Ge₀.₂₅ is its bulk's, at the layer's middle in the clean stack, in each functional's own bands, and a crystal's includes spin–orbit coupling. Its distance from this cell's last filled level is our DFT code's, with r²SCAN's for PBEsol. A measurement from the Fermi level is higher by that level's height over the edge. Against measurements, this study's HSE06 values (r²SCAN's at metals) were off on average by 0.32 eV (28.4%) in 55 shifts of atoms at interfaces or defects (with the right sign in 50 of the 51 of 0.3 eV or more), 0.33 eV (12.1%) in 16 shifts between layers (with the right sign in 16 of the 16 of 0.3 eV or more) and 0.42 eV (42% of a typical shift of 1 eV) in 38 lines counted from another element's or from a metal's Fermi level. Our marks are 25% with nine right signs in ten for each of the first two groups, and 0.5 eV for the third. By those, the first misses. Without GeO₂'s values, whose miss led us to change Ge's PAW file, the first group was 0.29 eV (26.6%) off, and the first misses. 49 more measured values have no calculated one. A measured peak's assignment to a bonding is itself often inferred, and some were measured on another shell, as Ga's and Ge's 3d. Of the shifts in the first two groups, O's 12 were 0.50 eV (32.1%) off. As a test of the frozen core, HSE06's shifts between gas molecules were set against all-electron ΔSCF in PySCF: O 1s was, on average over 15 shifts, 0.02 eV (1%) off. Each value is one atom's, in one small model, and atoms of one bonding differ by a few tenths of an eV in a glass. The core is frozen but for the hole."], "members": [{"member": "interstitial H, 4.5 Å into the amorphous SiO₂ from interface 2: O186, 3.4 Å from the defect's centre, with bonds to two Si", "HSE06": 0.61, "r²SCAN": 0.59, "PBEsol": 0.55}, {"member": "interstitial H, 1.4 Å into the amorphous SiO₂ from interface 2: O185, bonded to the added H, with bonds to two Si and one H", "HSE06": 3.54, "r²SCAN": 3.48}, {"member": "interstitial H, 1.0 Å into the amorphous SiO₂ from interface 2: O205, bonded to the added H, with bonds to two Si and one H", "HSE06": 2.92, "r²SCAN": 2.84, "PBEsol": 2.62}, {"member": "interstitial H, 1.0 Å into the Si₀.₇₅Ge₀.₂₅ from interface 2: O205, 2.5 Å from the defect's centre, with bonds to two Si", "HSE06": 0.97, "r²SCAN": 0.91, "PBEsol": 0.8}, {"member": "interstitial H, 3.8 Å into the Si₀.₇₅Ge₀.₂₅ from interface 2: O205, 3.8 Å from the defect's centre, with bonds to two Si", "HSE06": 0.43, "r²SCAN": 0.4, "PBEsol": 0.35}], "agreement": {"margin": 0.1, "all methods": {"on_each_member's_sign": {"agree": 5, "disagree": 0}, "on_each_pair's_order": {"agree": 10, "disagree": 0}}, "r²SCAN against HSE06": {"on_each_member's_sign": {"agree": 5, "disagree": 0}, "on_each_pair's_order": {"agree": 10, "disagree": 0}, "mean_difference": -0.05, "mean_absolute_difference_as_percent_of_the_mean_size": 3.0, "mean_absolute_difference_in_changes_between_members_as_percent_of_their_mean_size": 1.8}, "PBEsol against HSE06": {"on_each_member's_sign": {"agree": 4, "disagree": 0}, "on_each_pair's_order": {"agree": 6, "disagree": 0}, "mean_difference": -0.152, "mean_absolute_difference_as_percent_of_the_mean_size": 12.4, "mean_absolute_difference_in_changes_between_members_as_percent_of_their_mean_size": 10.3}}}, {"quantity": "the change that the defect makes in an atom's Si 2p binding energy, in eV, with the defect in charge +1", "methods_and_checks": ["XPS binding energies by ΔSCF in VASP 6.6.1, with plane waves to 420 eV and PAW potentials, in the screened hybrid HSE06, the meta-GGA r²SCAN and the GGA PBEsol, each self-consistent. A binding energy is the total energy with one core electron taken from one atom, less the ground state's, with the atoms held. The valence electrons relax about the hole. The hole is spherical and has no spin, and the other core electrons are frozen, so there are no multiplets, spin–orbit splittings, satellites or widths. The structures were relaxed beforehand in our DFT code's HSE06. The runs have the one k-point (¼, ¼, ¼). The electron leaves the cell, and the hole's periodic images are removed by this study's own solution of Komsa and Pasquarello's model, with the layers' calculated optical permittivities. That leaves a lone hole at its nearest interface, with the thick layer on each side going on for ever, and with any layer of under 8.5 Å between them as it is. No layer has free carriers. The defect has the lowest form that a search found near its site, from starts that were built by rule or proposed by learned potentials. It's named as it was built, and its bonds show what it became. Only a few of the added and near atoms have a hole. Most near ones were picked for a bond to an added atom or for the largest change of their potential in our DFT code, so they aren't typical. Each charge has the spin that a search for lower electronic states found in our DFT code, and keeps it with the hole. Of the charges that stayed at the defect, those given are up to three that HSE06 has lowest as the Fermi level crosses the gap of Si₀.₇₅Ge₀.₂₅, with the one at its top, and the neutral one of a bare O vacancy. None under −4 was tried, and those over +4 only for some impurities and added protons. The defect's own images are removed by that model too, with static permittivities, and its cell is lined up with the clean stack at the far atoms. Each binding energy is calculated as a difference from the same line in a gas, and put on an absolute scale by the measured Si 2p at 107.3 eV in SiH₄ (as given in Ozaki, arXiv:1607.05544, 2016). A shift uses no measured value. The valence edge of Si₀.₇₅Ge₀.₂₅ is its bulk's, at the layer's middle in the clean stack, in each functional's own bands, and a crystal's includes spin–orbit coupling. Its distance from this cell's last filled level is our DFT code's, with r²SCAN's for PBEsol. A measurement from the Fermi level is higher by that level's height over the edge. Against measurements, this study's HSE06 values (r²SCAN's at metals) were off on average by 0.32 eV (28.4%) in 55 shifts of atoms at interfaces or defects (with the right sign in 50 of the 51 of 0.3 eV or more), 0.33 eV (12.1%) in 16 shifts between layers (with the right sign in 16 of the 16 of 0.3 eV or more) and 0.42 eV (42% of a typical shift of 1 eV) in 38 lines counted from another element's or from a metal's Fermi level. Our marks are 25% with nine right signs in ten for each of the first two groups, and 0.5 eV for the third. By those, the first misses. Without GeO₂'s values, whose miss led us to change Ge's PAW file, the first group was 0.29 eV (26.6%) off, and the first misses. 49 more measured values have no calculated one. A measured peak's assignment to a bonding is itself often inferred, and some were measured on another shell, as Ga's and Ge's 3d. Of the shifts in the first two groups, Si's 36 were 0.20 eV (10.8%) off. As a test of the frozen core, HSE06's shifts between gas molecules were set against all-electron ΔSCF in PySCF: Si 2p was, on average over 5 shifts, 0.26 eV (12%) too large. Each value is one atom's, in one small model, and atoms of one bonding differ by a few tenths of an eV in a glass. The core is frozen but for the hole."], "members": [{"member": "interstitial H, 4.5 Å into the amorphous SiO₂ from interface 2: Si116, 3.3 Å from the defect's centre, with bonds to four O", "HSE06": 0.66, "r²SCAN": 0.64, "PBEsol": 0.59}, {"member": "interstitial H, 1.4 Å into the amorphous SiO₂ from interface 2: Si129, 2.4 Å from the defect's centre, with bonds to four O", "HSE06": 1.34, "r²SCAN": 1.29, "PBEsol": 1.2}, {"member": "interstitial H, 1.4 Å into the amorphous SiO₂ from interface 2: Si8, 2.5 Å from the defect's centre, with bonds to three Si and one O", "note": "Another record of it has 0.89 in HSE06.", "HSE06": 0.88}, {"member": "interstitial H, 1.0 Å into the amorphous SiO₂ from interface 2: Si4, 2.4 Å from the defect's centre, with bonds to two O and two Si", "HSE06": 0.94, "r²SCAN": 0.84, "PBEsol": 0.73}, {"member": "interstitial H, 1.0 Å into the amorphous SiO₂ from interface 2: Si8, 4.9 Å from the defect's centre, with bonds to three Si and one O", "HSE06": 0.33, "r²SCAN": 0.31, "PBEsol": 0.26}, {"member": "interstitial H, 6.8 Å into the Si₀.₇₅Ge₀.₂₅ from interface 2: Si41, 4.9 Å from the defect's centre, with bonds to three Si and one Ge", "HSE06": 0.26, "r²SCAN": 0.25, "PBEsol": 0.21}, {"member": "interstitial H, 6.8 Å into the Si₀.₇₅Ge₀.₂₅ from interface 2: Si48, bonded to the added H, with bonds to three Si and one H", "HSE06": 0.93}]}, {"quantity": "the change that the defect makes in an atom's O 1s binding energy, in eV, with the defect in charge −1", "methods_and_checks": ["XPS binding energies by ΔSCF in VASP 6.6.1, with plane waves to 420 eV and PAW potentials, in the screened hybrid HSE06, the meta-GGA r²SCAN and the GGA PBEsol, each self-consistent. A binding energy is the total energy with one core electron taken from one atom, less the ground state's, with the atoms held. The valence electrons relax about the hole. The hole is spherical and has no spin, and the other core electrons are frozen, so there are no multiplets, spin–orbit splittings, satellites or widths. The structures were relaxed beforehand in our DFT code's HSE06. The runs have the one k-point (¼, ¼, ¼). The electron leaves the cell, and the hole's periodic images are removed by this study's own solution of Komsa and Pasquarello's model, with the layers' calculated optical permittivities. That leaves a lone hole at its nearest interface, with the thick layer on each side going on for ever, and with any layer of under 8.5 Å between them as it is. No layer has free carriers. The defect has the lowest form that a search found near its site, from starts that were built by rule or proposed by learned potentials. It's named as it was built, and its bonds show what it became. Only a few of the added and near atoms have a hole. Most near ones were picked for a bond to an added atom or for the largest change of their potential in our DFT code, so they aren't typical. Each charge has the spin that a search for lower electronic states found in our DFT code, and keeps it with the hole. Of the charges that stayed at the defect, those given are up to three that HSE06 has lowest as the Fermi level crosses the gap of Si₀.₇₅Ge₀.₂₅, with the one at its top, and the neutral one of a bare O vacancy. None under −4 was tried, and those over +4 only for some impurities and added protons. The defect's own images are removed by that model too, with static permittivities, and its cell is lined up with the clean stack at the far atoms. Each binding energy is calculated as a difference from the same line in a gas, and put on an absolute scale by the measured O 1s at 539.9 eV in H₂O (as given in Huang, J. Chem. Theory Comput., 20, 7990, 2024). A shift uses no measured value. The valence edge of Si₀.₇₅Ge₀.₂₅ is its bulk's, at the layer's middle in the clean stack, in each functional's own bands, and a crystal's includes spin–orbit coupling. Its distance from this cell's last filled level is our DFT code's, with r²SCAN's for PBEsol. A measurement from the Fermi level is higher by that level's height over the edge. Against measurements, this study's HSE06 values (r²SCAN's at metals) were off on average by 0.32 eV (28.4%) in 55 shifts of atoms at interfaces or defects (with the right sign in 50 of the 51 of 0.3 eV or more), 0.33 eV (12.1%) in 16 shifts between layers (with the right sign in 16 of the 16 of 0.3 eV or more) and 0.42 eV (42% of a typical shift of 1 eV) in 38 lines counted from another element's or from a metal's Fermi level. Our marks are 25% with nine right signs in ten for each of the first two groups, and 0.5 eV for the third. By those, the first misses. Without GeO₂'s values, whose miss led us to change Ge's PAW file, the first group was 0.29 eV (26.6%) off, and the first misses. 49 more measured values have no calculated one. A measured peak's assignment to a bonding is itself often inferred, and some were measured on another shell, as Ga's and Ge's 3d. Of the shifts in the first two groups, O's 12 were 0.50 eV (32.1%) off. As a test of the frozen core, HSE06's shifts between gas molecules were set against all-electron ΔSCF in PySCF: O 1s was, on average over 15 shifts, 0.02 eV (1%) off. Each value is one atom's, in one small model, and atoms of one bonding differ by a few tenths of an eV in a glass. The core is frozen but for the hole."], "members": [{"member": "interstitial H, 4.3 Å into the amorphous SiO₂ from interface 2: O182, 3.8 Å from the defect's centre, with bonds to two Si", "HSE06": -0.61, "r²SCAN": -0.6}, {"member": "interstitial H, 4.3 Å into the amorphous SiO₂ from interface 2: O186, 3.2 Å from the defect's centre, with bonds to two Si", "HSE06": -2.22, "r²SCAN": -2.2, "PBEsol": -2.06}, {"member": "interstitial H, 3.2 Å into the amorphous SiO₂ from interface 2: O185, 4.2 Å from the defect's centre, with bonds to two Si", "note": "With the defect in charge −1, O185 lies 2.1 Å from its own site in the clean stack; 5 bonds beyond the defect's own atoms have formed or broken, so the changes include a rearrangement of the stack.", "HSE06": -1.5, "r²SCAN": -1.45, "PBEsol": -1.34}, {"member": "interstitial H, 0.2 Å into the amorphous SiO₂ from interface 2: O185, 2.4 Å from the defect's centre, with bonds to two Si"}, {"member": "interstitial H, 0.2 Å into the amorphous SiO₂ from interface 2: O205, 4.2 Å from the defect's centre, with bonds to two Si", "HSE06": -0.39, "r²SCAN": -0.37, "PBEsol": -0.31}, {"member": "interstitial H, 0.5 Å into the Si₀.₇₅Ge₀.₂₅ from interface 2: O205, 4.1 Å from the defect's centre, with bonds to two Si", "HSE06": -0.36, "r²SCAN": -0.34, "PBEsol": -0.28}, {"member": "interstitial H, 3.4 Å into the Si₀.₇₅Ge₀.₂₅ from interface 2: O205, 3.7 Å from the defect's centre, with bonds to two Si", "HSE06": -0.36, "r²SCAN": -0.34, "PBEsol": -0.29}]}, {"quantity": "the change that the defect makes in an atom's Si 2p binding energy, in eV, with the defect in charge −1", "methods_and_checks": ["XPS binding energies by ΔSCF in VASP 6.6.1, with plane waves to 420 eV and PAW potentials, in the screened hybrid HSE06, the meta-GGA r²SCAN and the GGA PBEsol, each self-consistent. A binding energy is the total energy with one core electron taken from one atom, less the ground state's, with the atoms held. The valence electrons relax about the hole. The hole is spherical and has no spin, and the other core electrons are frozen, so there are no multiplets, spin–orbit splittings, satellites or widths. The structures were relaxed beforehand in our DFT code's HSE06. The runs have the one k-point (¼, ¼, ¼). The electron leaves the cell, and the hole's periodic images are removed by this study's own solution of Komsa and Pasquarello's model, with the layers' calculated optical permittivities. That leaves a lone hole at its nearest interface, with the thick layer on each side going on for ever, and with any layer of under 8.5 Å between them as it is. No layer has free carriers. The defect has the lowest form that a search found near its site, from starts that were built by rule or proposed by learned potentials. It's named as it was built, and its bonds show what it became. Only a few of the added and near atoms have a hole. Most near ones were picked for a bond to an added atom or for the largest change of their potential in our DFT code, so they aren't typical. Each charge has the spin that a search for lower electronic states found in our DFT code, and keeps it with the hole. Of the charges that stayed at the defect, those given are up to three that HSE06 has lowest as the Fermi level crosses the gap of Si₀.₇₅Ge₀.₂₅, with the one at its top, and the neutral one of a bare O vacancy. None under −4 was tried, and those over +4 only for some impurities and added protons. The defect's own images are removed by that model too, with static permittivities, and its cell is lined up with the clean stack at the far atoms. Each binding energy is calculated as a difference from the same line in a gas, and put on an absolute scale by the measured Si 2p at 107.3 eV in SiH₄ (as given in Ozaki, arXiv:1607.05544, 2016). A shift uses no measured value. The valence edge of Si₀.₇₅Ge₀.₂₅ is its bulk's, at the layer's middle in the clean stack, in each functional's own bands, and a crystal's includes spin–orbit coupling. Its distance from this cell's last filled level is our DFT code's, with r²SCAN's for PBEsol. A measurement from the Fermi level is higher by that level's height over the edge. Against measurements, this study's HSE06 values (r²SCAN's at metals) were off on average by 0.32 eV (28.4%) in 55 shifts of atoms at interfaces or defects (with the right sign in 50 of the 51 of 0.3 eV or more), 0.33 eV (12.1%) in 16 shifts between layers (with the right sign in 16 of the 16 of 0.3 eV or more) and 0.42 eV (42% of a typical shift of 1 eV) in 38 lines counted from another element's or from a metal's Fermi level. Our marks are 25% with nine right signs in ten for each of the first two groups, and 0.5 eV for the third. By those, the first misses. Without GeO₂'s values, whose miss led us to change Ge's PAW file, the first group was 0.29 eV (26.6%) off, and the first misses. 49 more measured values have no calculated one. A measured peak's assignment to a bonding is itself often inferred, and some were measured on another shell, as Ga's and Ge's 3d. Of the shifts in the first two groups, Si's 36 were 0.20 eV (10.8%) off. As a test of the frozen core, HSE06's shifts between gas molecules were set against all-electron ΔSCF in PySCF: Si 2p was, on average over 5 shifts, 0.26 eV (12%) too large. Each value is one atom's, in one small model, and atoms of one bonding differ by a few tenths of an eV in a glass. The core is frozen but for the hole."], "members": [{"member": "interstitial H, 4.3 Å into the amorphous SiO₂ from interface 2: Si116, bonded to the added H, with bonds to four O and one H", "HSE06": -2.11, "r²SCAN": -2.08, "PBEsol": -1.99}, {"member": "interstitial H, 3.2 Å into the amorphous SiO₂ from interface 2: Si129, bonded to the added H, with bonds to three O and one H", "note": "With the defect in charge −1, O185 lies 2.1 Å from its own site in the clean stack; 5 bonds beyond the defect's own atoms have formed or broken, so the changes include a rearrangement of the stack.", "HSE06": -1.06, "r²SCAN": -1.05, "PBEsol": -0.94}, {"member": "interstitial H, 3.2 Å into the amorphous SiO₂ from interface 2: Si8, 4.1 Å from the defect's centre, with bonds to two O and two Si", "note": "With the defect in charge −1, O185 lies 2.1 Å from its own site in the clean stack; 5 bonds beyond the defect's own atoms have formed or broken, so the changes include a rearrangement of the stack.", "HSE06": -0.03, "r²SCAN": 0.01, "PBEsol": 0.0}, {"member": "interstitial H, 0.2 Å into the amorphous SiO₂ from interface 2: Si129, 3.5 Å from the defect's centre, with bonds to four O"}, {"member": "interstitial H, 0.2 Å into the amorphous SiO₂ from interface 2: Si8, bonded to the added H, with bonds to three Si, one H and one O", "note": "Another record of it has -0.73 in r²SCAN."}, {"member": "interstitial H, 0.2 Å into the amorphous SiO₂ from interface 2: Si4, 5.6 Å from the defect's centre, with bonds to two O and two Si", "HSE06": -0.33, "r²SCAN": -0.31, "PBEsol": -0.25}, {"member": "interstitial H, 0.5 Å into the Si₀.₇₅Ge₀.₂₅ from interface 2: Si12, bonded to the added H, with bonds to three Si and one H", "HSE06": -0.58, "r²SCAN": -0.57, "PBEsol": -0.52}, {"member": "interstitial H, 3.4 Å into the Si₀.₇₅Ge₀.₂₅ from interface 2: Si20, 2.6 Å from the defect's centre, with bonds to three Si and one Ge", "HSE06": -0.58}, {"member": "interstitial H, 3.4 Å into the Si₀.₇₅Ge₀.₂₅ from interface 2: Si28, bonded to the added H, with bonds to three Si, one Ge and one H", "HSE06": -0.51, "r²SCAN": -0.51, "PBEsol": -0.46}, {"member": "interstitial H, 8.7 Å into the Si₀.₇₅Ge₀.₂₅ from interface 2: Si41, bonded to the added H, with bonds to three Si, one Ge and one H", "HSE06": -0.49, "r²SCAN": -0.49, "PBEsol": -0.45}, {"member": "interstitial H, 8.7 Å into the Si₀.₇₅Ge₀.₂₅ from interface 2: Si48, 2.4 Å from the defect's centre, with bonds to three Si and one Ge", "HSE06": -0.4, "r²SCAN": -0.4, "PBEsol": -0.36}]}, {"quantity": "the change that the defect makes in an atom's O 1s binding energy, in eV, with the defect in charge 0", "methods_and_checks": ["XPS binding energies by ΔSCF in VASP 6.6.1, with plane waves to 420 eV and PAW potentials, in the screened hybrid HSE06, the meta-GGA r²SCAN and the GGA PBEsol, each self-consistent. A binding energy is the total energy with one core electron taken from one atom, less the ground state's, with the atoms held. The valence electrons relax about the hole. The hole is spherical and has no spin, and the other core electrons are frozen, so there are no multiplets, spin–orbit splittings, satellites or widths. The structures were relaxed beforehand in our DFT code's HSE06. The runs have the one k-point (¼, ¼, ¼). The electron leaves the cell, and the hole's periodic images are removed by this study's own solution of Komsa and Pasquarello's model, with the layers' calculated optical permittivities. That leaves a lone hole at its nearest interface, with the thick layer on each side going on for ever, and with any layer of under 8.5 Å between them as it is. No layer has free carriers. The defect has the lowest form that a search found near its site, from starts that were built by rule or proposed by learned potentials. It's named as it was built, and its bonds show what it became. Only a few of the added and near atoms have a hole. Most near ones were picked for a bond to an added atom or for the largest change of their potential in our DFT code, so they aren't typical. Each charge has the spin that a search for lower electronic states found in our DFT code, and keeps it with the hole. Of the charges that stayed at the defect, those given are up to three that HSE06 has lowest as the Fermi level crosses the gap of Si₀.₇₅Ge₀.₂₅, with the one at its top, and the neutral one of a bare O vacancy. None under −4 was tried, and those over +4 only for some impurities and added protons. The defect's own images are removed by that model too, with static permittivities, and its cell is lined up with the clean stack at the far atoms. Each binding energy is calculated as a difference from the same line in a gas, and put on an absolute scale by the measured O 1s at 539.9 eV in H₂O (as given in Huang, J. Chem. Theory Comput., 20, 7990, 2024). A shift uses no measured value. The valence edge of Si₀.₇₅Ge₀.₂₅ is its bulk's, at the layer's middle in the clean stack, in each functional's own bands, and a crystal's includes spin–orbit coupling. Its distance from this cell's last filled level is our DFT code's, with r²SCAN's for PBEsol. A measurement from the Fermi level is higher by that level's height over the edge. Against measurements, this study's HSE06 values (r²SCAN's at metals) were off on average by 0.32 eV (28.4%) in 55 shifts of atoms at interfaces or defects (with the right sign in 50 of the 51 of 0.3 eV or more), 0.33 eV (12.1%) in 16 shifts between layers (with the right sign in 16 of the 16 of 0.3 eV or more) and 0.42 eV (42% of a typical shift of 1 eV) in 38 lines counted from another element's or from a metal's Fermi level. Our marks are 25% with nine right signs in ten for each of the first two groups, and 0.5 eV for the third. By those, the first misses. Without GeO₂'s values, whose miss led us to change Ge's PAW file, the first group was 0.29 eV (26.6%) off, and the first misses. 49 more measured values have no calculated one. A measured peak's assignment to a bonding is itself often inferred, and some were measured on another shell, as Ga's and Ge's 3d. Of the shifts in the first two groups, O's 12 were 0.50 eV (32.1%) off. As a test of the frozen core, HSE06's shifts between gas molecules were set against all-electron ΔSCF in PySCF: O 1s was, on average over 15 shifts, 0.02 eV (1%) off. Each value is one atom's, in one small model, and atoms of one bonding differ by a few tenths of an eV in a glass. The core is frozen but for the hole."], "members": [{"member": "interstitial H, 2.9 Å into the amorphous SiO₂ from interface 2: O185, 3.6 Å from the defect's centre, with bonds to two Si", "note": "With the defect in charge 0, O185 lies 2.0 Å from its own site in the clean stack; 5 bonds beyond the defect's own atoms have formed or broken, so the changes include a rearrangement of the stack.", "HSE06": -0.43, "r²SCAN": -0.41, "PBEsol": -0.41}, {"member": "interstitial H, 2.0 Å into the amorphous SiO₂ from interface 2: O185, 2.4 Å from the defect's centre, with bonds to two Si", "note": "With the defect in charge 0, the stack's own bond Si7–H110 has broken.", "HSE06": 0.02, "r²SCAN": 0.02, "PBEsol": 0.01}], "agreement": {"margin": 0.1, "all methods": {"on_each_member's_sign": {"agree": 1, "disagree": 0, "too_close_to_tell": 1}, "on_each_pair's_order": {"agree": 1, "disagree": 0}}, "r²SCAN against HSE06": {"on_each_member's_sign": {"agree": 1, "disagree": 0, "too_close_to_tell": 1}, "on_each_pair's_order": {"agree": 1, "disagree": 0}, "mean_difference": 0.01, "mean_absolute_difference_as_percent_of_the_mean_size": 4.4, "mean_absolute_difference_in_changes_between_members_as_percent_of_their_mean_size": 4.4}, "PBEsol against HSE06": {"on_each_member's_sign": {"agree": 1, "disagree": 0, "too_close_to_tell": 1}, "on_each_pair's_order": {"agree": 1, "disagree": 0}, "mean_difference": 0.005, "mean_absolute_difference_as_percent_of_the_mean_size": 6.7, "mean_absolute_difference_in_changes_between_members_as_percent_of_their_mean_size": 6.7}}}, {"quantity": "the change that the defect makes in an atom's Si 2p binding energy, in eV, with the defect in charge 0", "methods_and_checks": ["XPS binding energies by ΔSCF in VASP 6.6.1, with plane waves to 420 eV and PAW potentials, in the screened hybrid HSE06, the meta-GGA r²SCAN and the GGA PBEsol, each self-consistent. A binding energy is the total energy with one core electron taken from one atom, less the ground state's, with the atoms held. The valence electrons relax about the hole. The hole is spherical and has no spin, and the other core electrons are frozen, so there are no multiplets, spin–orbit splittings, satellites or widths. The structures were relaxed beforehand in our DFT code's HSE06. The runs have the one k-point (¼, ¼, ¼). The electron leaves the cell, and the hole's periodic images are removed by this study's own solution of Komsa and Pasquarello's model, with the layers' calculated optical permittivities. That leaves a lone hole at its nearest interface, with the thick layer on each side going on for ever, and with any layer of under 8.5 Å between them as it is. No layer has free carriers. The defect has the lowest form that a search found near its site, from starts that were built by rule or proposed by learned potentials. It's named as it was built, and its bonds show what it became. Only a few of the added and near atoms have a hole. Most near ones were picked for a bond to an added atom or for the largest change of their potential in our DFT code, so they aren't typical. Each charge has the spin that a search for lower electronic states found in our DFT code, and keeps it with the hole. Of the charges that stayed at the defect, those given are up to three that HSE06 has lowest as the Fermi level crosses the gap of Si₀.₇₅Ge₀.₂₅, with the one at its top, and the neutral one of a bare O vacancy. None under −4 was tried, and those over +4 only for some impurities and added protons. The defect's own images are removed by that model too, with static permittivities, and its cell is lined up with the clean stack at the far atoms. Each binding energy is calculated as a difference from the same line in a gas, and put on an absolute scale by the measured Si 2p at 107.3 eV in SiH₄ (as given in Ozaki, arXiv:1607.05544, 2016). A shift uses no measured value. The valence edge of Si₀.₇₅Ge₀.₂₅ is its bulk's, at the layer's middle in the clean stack, in each functional's own bands, and a crystal's includes spin–orbit coupling. Its distance from this cell's last filled level is our DFT code's, with r²SCAN's for PBEsol. A measurement from the Fermi level is higher by that level's height over the edge. Against measurements, this study's HSE06 values (r²SCAN's at metals) were off on average by 0.32 eV (28.4%) in 55 shifts of atoms at interfaces or defects (with the right sign in 50 of the 51 of 0.3 eV or more), 0.33 eV (12.1%) in 16 shifts between layers (with the right sign in 16 of the 16 of 0.3 eV or more) and 0.42 eV (42% of a typical shift of 1 eV) in 38 lines counted from another element's or from a metal's Fermi level. Our marks are 25% with nine right signs in ten for each of the first two groups, and 0.5 eV for the third. By those, the first misses. Without GeO₂'s values, whose miss led us to change Ge's PAW file, the first group was 0.29 eV (26.6%) off, and the first misses. 49 more measured values have no calculated one. A measured peak's assignment to a bonding is itself often inferred, and some were measured on another shell, as Ga's and Ge's 3d. Of the shifts in the first two groups, Si's 36 were 0.20 eV (10.8%) off. As a test of the frozen core, HSE06's shifts between gas molecules were set against all-electron ΔSCF in PySCF: Si 2p was, on average over 5 shifts, 0.26 eV (12%) too large. Each value is one atom's, in one small model, and atoms of one bonding differ by a few tenths of an eV in a glass. The core is frozen but for the hole."], "members": [{"member": "interstitial H, 2.9 Å into the amorphous SiO₂ from interface 2: Si129, bonded to the added H, with bonds to three O and one H", "note": "With the defect in charge 0, O185 lies 2.0 Å from its own site in the clean stack; 5 bonds beyond the defect's own atoms have formed or broken, so the changes include a rearrangement of the stack.", "HSE06": -0.5, "r²SCAN": -0.5, "PBEsol": -0.45}, {"member": "interstitial H, 2.9 Å into the amorphous SiO₂ from interface 2: Si8, 3.7 Å from the defect's centre, with bonds to two O and two Si", "note": "With the defect in charge 0, O185 lies 2.0 Å from its own site in the clean stack; 5 bonds beyond the defect's own atoms have formed or broken, so the changes include a rearrangement of the stack.", "HSE06": 0.64, "r²SCAN": 0.68, "PBEsol": 0.58}, {"member": "interstitial H, 2.0 Å into the amorphous SiO₂ from interface 2: Si129, 3.5 Å from the defect's centre, with bonds to four O", "note": "With the defect in charge 0, the stack's own bond Si7–H110 has broken.", "HSE06": 0.03, "r²SCAN": 0.03, "PBEsol": 0.02}, {"member": "interstitial H, 2.0 Å into the amorphous SiO₂ from interface 2: Si8, 3.2 Å from the defect's centre, with bonds to three Si and one O", "note": "With the defect in charge 0, the stack's own bond Si7–H110 has broken.", "HSE06": 0.03, "r²SCAN": 0.03, "PBEsol": -0.01}], "agreement": {"margin": 0.1, "all methods": {"on_each_member's_sign": {"agree": 2, "disagree": 0, "too_close_to_tell": 2}, "on_each_pair's_order": {"agree": 5, "disagree": 0, "too_close_to_tell": 1}}, "r²SCAN against HSE06": {"on_each_member's_sign": {"agree": 2, "disagree": 0, "too_close_to_tell": 2}, "on_each_pair's_order": {"agree": 5, "disagree": 0, "too_close_to_tell": 1}, "mean_difference": 0.01, "mean_absolute_difference_as_percent_of_the_mean_size": 3.3, "mean_absolute_difference_in_changes_between_members_as_percent_of_their_mean_size": 3.5}, "PBEsol against HSE06": {"on_each_member's_sign": {"agree": 2, "disagree": 0, "too_close_to_tell": 2}, "on_each_pair's_order": {"agree": 5, "disagree": 0, "too_close_to_tell": 1}, "mean_difference": -0.015, "mean_absolute_difference_as_percent_of_the_mean_size": 13.3, "mean_absolute_difference_in_changes_between_members_as_percent_of_their_mean_size": 10.5}}}]}